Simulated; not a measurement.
{"formula": "FeSe", "space_group": "P4/nmm", "property": "electric field gradients and quadrupole couplings", "method": {"name": "r²SCAN+rVV10", "program": "dft", "known_error": "In our tests on 74 crystals, none a known magnet or with a U, 83 quadrupole couplings lay typically 10% from the measured ones, but small ones can be far off, and in four salts with nearly degenerate d orbitals Fe's Mössbauer splittings were mostly 1.6 to 3 times too large."}, "notes": ["The gradients are for atoms at rest. Vzz is the tensor's principal value of largest size.", "The gradients are those of the magnetic state, whose order, uneven filling of the orbitals or slight distortion can give a site a gradient or an asymmetry that the structure's symmetry forbids. Where it makes a site's atoms differ, the largest is given.", "The remaining notes are on the crystal's structure and ground state.", "In square sheets of Fe in tetrahedra, r²SCAN gives moments that are too large, and often a gap. Real crystals with such sheets are mostly metals, with smaller moments or, as in FeSe and LiFeAs, no magnetic order.", "r²SCAN+rVV10 can choose the wrong magnetic order, or give one to a crystal that really has none."], "caution": "Some of these results are doubtful; see the notes after them.", "values": {"sites": {"Fe": {"Vzz_1e21_V_per_m2": -3.99, "asymmetry": 0.47, "Vzz_axis": "at right angles to c (towards a neighbouring Fe)"}, "Se": {"Vzz_1e21_V_per_m2": -1.56, "asymmetry": 0.96}}}, "structure": {"origin_choice": 2, "cell": {"a": 3.91, "c": 5.496}, "sites": [["Fe", "2a", 0.75, 0.25, 0], ["Se", "2c", 0.25, 0.25, 0.2609]], "relaxed_in": "r²SCAN+rVV10", "starting_structure": "a measured one from the Crystallography Open Database"}, "ground_state": {"method": "r²SCAN+rVV10", "program": "dft", "energy_above_hull_meV_per_atom": 0, "magnetic_order": "antiferromagnetic"}, "notes_on_the_results": {"notes": ["By Löwdin's projections, Fe's d orbitals hold 6.61 electrons, and dxy + dx²−y² − (dxz + dyz)/2 − dz² is −0.10, with z along the axis of Vzz. These counts move charge from anions to cations, so they compare only between sites with like neighbours, and to about 0.03 electron. A positive imbalance makes Vzz more positive, but uneven p orbitals, which aren't counted, often outweigh it.", "Where the asymmetry is near 1, Vzz's sign and axis say little.", "The remaining notes are on the crystal's structure and ground state.", "Its volume ends 7% larger than in the measured structure from which it began, which is beyond the usual error.", "Only estimates put some other structures of this formula higher, so one may still be lower. They rest partly on a stored DFT result in the DFT code's r²SCAN, shifted by a fit to the scale of the DFT code's r²SCAN+rVV10, and partly on structures that a learned potential relaxed, and DFT didn't.", "In its magnetic order, a distortion strains the crystal by up to 2.6%, which is averaged out in the structure that is given."]}, "run_times": {"this_property": ["r²SCAN+rVV10 single point with electric field gradients (8 atoms, 245 k-points, spin-polarised): 48 s on 4 vCPUs (Intel Xeon).", "r²SCAN+rVV10 single point (8 atoms, 245 k-points, spin-polarised): 51 s on 4 vCPUs (Intel Xeon).", "Together these used 6.6 vCPU-minutes."]}}